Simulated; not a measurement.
{"formula": "LaRhZn2", "space_group": "Cmcm", "property": "optical response and colour of a metal", "method": {"name": "r²SCAN", "program": "dft", "known_error": "In our tests on 21 metals, its reflectance near 633 nm missed the measured one by 4 percentage points in the median, but by 19 to 28 in copper, TiN and AuAl₂, and in an earlier test by 38 in VN."}, "notes": ["The spectrum is that of independent particles, without local fields or spin–orbit coupling. The free electrons' damping isn't calculated, but taken as 0.1 eV. The transitions between bands are smeared by 0.1 eV, and their lifetimes, which would smooth peaks and dips, are left out.", "A reflectance is a flat surface's at normal incidence, and the colour is that of its mirror reflection in daylight. They and ε are means over polarisations. The film is free-standing and has that mean ε, and the sunlight is AM1.5G. The sphere is far smaller than the wavelength, and a value for a range is a mean over photon energy.", "r²SCAN misplaces the f levels of La, so the transitions from or to them are unreliable.", "The lowest plasmon is taken as the first energy at which ε₁ rises through zero with an ε₂ under 2, or under 5 if that zero is sharp. The strongest peak of energy loss can lie far higher. Over 8 eV ε₁ often grazes zero, so the plasmon can be many eV wide, and another zero could have counted. Its energy hasn't been tested against measurement."], "caution": "The crystal's structure or ground state is in some doubt; see the notes after the results.", "structure": {"cell": {"a": 4.146, "b": 9.935, "c": 7.618}, "sites": [["La", "4c", 0, 0.0597, 0.25], ["Rh", "4c", 0, 0.7953, 0.25], ["Zn", "8f", 0, 0.3411, 0.0498]], "relaxed_in": "r²SCAN", "starting_structure": "a calculated one from the Alexandria database"}, "values": {"unscreened_plasma_energy_of_free_electrons_eV": 4.02, "least_unscreened_plasma_energy_over_polarisations_eV": 2.88, "polarisation_of_plasmon_and_onset": "along a", "lowest_plasmon_eV": 11.99, "interband_onset_eV": null, "reflectance_percent": {"450 nm": 51, "550 nm": 53, "633 nm": 53, "650 nm": 54}, "permittivity_at_633_nm": {"ε1": 0.7, "ε2": 18}, "interband_ε2": {"0.5 eV": 49, "0.75 eV": 38, "1 eV": 24, "1.25 eV": 22, "1.5 eV": 22, "2 eV": 18, "3 eV": 15, "5 eV": 6.8}, "colour_CIELAB": {"L*": 78, "a*": 0, "b*": 1, "C*": 1}, "sunlight_absorbed_by_an_opaque_piece_percent": 42, "daylight_through_a_10_nm_film_percent": 25, "width_of_hyperbolic_range_eV": 0.0, "absorption_of_a_small_sphere_in_water_um2_per_um3": {"400 to 700 nm": 16, "700 to 1350 nm": 6.0}, "mean_interband_ε2_from_800_to_2500_nm": 30}, "ground_state": {"method": "r²SCAN", "program": "dft", "energy_above_hull_meV_per_atom": 29, "magnetic_order": "none"}, "notes_on_the_results": {"notes": ["The free electrons' plasma energy is 4.02 eV (4.8 along a, 2.9 along b and 4.1 along c). The plasmon is given for light polarised along a, where the crystal conducts best. That polarisation's ε₁ first rises through zero at 1.23 eV, but with an ε₂ of 26 that is too damped to count as a plasmon. The lowest zero that is sharp, or has little loss, is the plasmon at 11.99 eV.", "For light polarised along a, the ε₂ of the transitions between bands is already over 1 at 0.3 eV, the lowest energy that is looked at, so no onset is given. A clear window, in which it stays under 1 just above the plasmon, is looked for only where the plasmon lies under 5 eV.", "At 633 nm, by axis, ε is −10 + 19i along a, 12 + 24i along b and 0.33 + 11i along c. Depending on the polarisation, it reflects 65% along a, 52% along b and 43% along c, a contrast of 22 points.", "The absorption of a small sphere of it in water has no strong, clear peak between 0.5 and 5 eV, but rises to 70 μm² per μm³ by 5 eV. The sphere's plasmon needs ε₁ near −3.5 and a small ε₂.", "From 0.73 eV to 3.06 eV, ε₁ is negative for one polarisation and positive for another, and that is the widest of several such stretches. But to count as hyperbolic it has to be larger in size than ε₂ in both, and no such range is 0.05 eV wide. Within that stretch it comes nearest at 1.91 eV, where ε is −11 + 21i along a, 12 + 23i along b and −0.29 + 11i along c.", "The remaining notes are on the crystal's structure and ground state.", "The crystal lies 29 meV per atom above another structure of this formula, one from our own calculations in space group Pnma."]}, "run_times": {"this_property": ["r²SCAN single point with independent-particle optics (8 atoms, 432 k-points, 80 empty bands): 31 min on 4 vCPUs (AMD EPYC)."]}}